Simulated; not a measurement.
{"formula": "Mg2ZnGa", "space_group": "Amm2", "property": "orbital make-up of the electronic states", "method": {"name": "r²SCAN, with Löwdin's projections of the states", "program": "our DFT code", "known_error": "In our tests on 61 crystals, our DFT code and VASP agreed within 0.05 eV on a centre and 1 point on a share nine times in ten, but another choice of orbitals often changes a share by 10 to 60% of itself, and typically moves a centre by 0.1 eV, or by 0.3 for an early metal's d and 0.7 for a metal's p."}, "notes": ["Our DFT code projects the states on free atoms' orbitals, made orthogonal by Löwdin's method, and our own script averages over energy, so counts and shares are approximate.", "A shell's centre is the mean energy of the middle 80% of its filled states, over all its element's atoms, and its marks are the means around their 10% and 90% points. Its count includes its share of the bonds, so a formally empty shell has one too.", "In our tests against measurement (in arXiv:1505.05245 and arXiv:2007.11150), r²SCAN put the d states of Zn and Cd 1.6 to 3.2 eV too high.", "Energies are from the Fermi level, and states are counted down to −17 eV. A shell may have gaps between its marks, so its centre is a mean and needn't be a level. Weight in a distant band can pull a mark far out, and the centre too.", "Densities of states are of both spins, and are converged to about 5%, except beside narrow peaks and in dips. Those at the Fermi level are averaged over about 0.1 eV, so beside a steep edge they take in its tail."], "caution": "Some of these results are doubtful; see the notes after them.", "values": {"filled_shells": {"Zn 3d": {"electrons_per_atom": 10.0, "centre_eV": -7.74, "lower_mark_eV": -7.9, "upper_mark_eV": -7.6}, "Ga 4s": {"electrons_per_atom": 1.6, "centre_eV": -6.52, "lower_mark_eV": -9.1, "upper_mark_eV": -2.3}, "Ga 4p": {"electrons_per_atom": 3.5, "centre_eV": -2.91, "lower_mark_eV": -6.6, "upper_mark_eV": -0.7}}, "states_at_the_fermi_level_per_eV_per_atom": 0.27, "mean_states_per_eV_per_atom_in_ranges_from_the_fermi_level": {"−1.5 to 0 eV": 0.33, "−0.3 to 0 eV": 0.26, "0 to 0.3 eV": 0.28, "0 to 1.5 eV": 0.3}, "shares_at_the_fermi_level_percent": {"Ga 4p": 42, "Ga 4s": 5, "Zn 3d": 1, "the rest": 53}, "states_at_the_fermi_level_per_eV_per_atom_of_its_element": {"Zn 3d": 0.006, "Ga 4s": 0.056, "Ga 4p": 0.44}}, "structure": {"cell": {"a": 4.256, "b": 3.373, "c": 10.263}, "sites": [["Mg", "2a", 0, 0, 0], ["Mg", "2b", 0.5, 0, 0.3185], ["Zn", "2a", 0, 0, 0.7308], ["Ga", "2b", 0.5, 0, 0.59]], "relaxed_in": "r²SCAN", "starting_structure": "a calculated one from the Alexandria database"}, "ground_state": {"method": "r²SCAN", "program": "our DFT code", "energy_above_hull_meV_per_atom": 30, "magnetic_order": "none"}, "notes_on_the_results": {"notes": ["Within 1.5 eV of the Fermi level the density of states, per eV and atom and averaged over about 0.1 eV, is highest (0.39) at −1.40 eV. Within 1.5 eV of the Fermi level it is lowest (0.26) at −0.10 eV.", "The rest of the states lies in shells that aren't named, such as most elements' outer s, or in no orbital, as between the atoms. At the Fermi level it is so large that the named shells are a poor description. Most metals' empty p shells aren't projected on, so their neighbours' counts and shares take in part of that weight."]}, "run_times": {"this_property": ["Our DFT code, r²SCAN single point with density of states (4 atoms, 968 k-points, 6,400-point k-mesh for the density of states): 18 s on 16 vCPUs (AMD EPYC)."]}}